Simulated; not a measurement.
{"formula": "Pd8Ga", "space_group": "I4/mmm", "property": "orbital make-up of the electronic states", "method": {"name": "r²SCAN, with Löwdin's projections of the states", "program": "our DFT code", "known_error": "In our tests on 61 crystals, our DFT code and VASP agreed within 0.05 eV on a centre and 1 point on a share nine times in ten, but another choice of orbitals often changes a share by 10 to 60% of itself, and typically moves a centre by 0.1 eV, or by 0.3 for an early metal's d and 0.7 for a metal's p."}, "notes": ["Our DFT code projects the states on free atoms' orbitals, made orthogonal by Löwdin's method, and our own script averages over energy, so counts and shares are approximate.", "A shell's centre is the mean energy of the middle 80% of its filled states, over all its element's atoms, and its marks are the means around their 10% and 90% points. Its count includes its share of the bonds, so a formally empty shell has one too.", "Energies are from the Fermi level, and states are counted down to −12 eV, or −17 for Ga 4s and Ga 4p. A shell may have gaps between its marks, so its centre is a mean and needn't be a level. Weight in a distant band can pull a mark far out, and the centre too.", "Densities of states are of both spins, and are converged to about 5%, except beside narrow peaks and in dips. Those at the Fermi level are averaged over about 0.1 eV, so beside a steep edge they take in its tail.", "The rest of the states lies in shells that aren't named, such as most elements' outer s, or in no orbital, as between the atoms. Most metals' empty p shells aren't projected on, so their neighbours' counts and shares take in part of that weight."], "caution": "The crystal's structure or ground state is in some doubt; see the notes after the results.", "values": {"filled_shells": {"Pd 4d": {"electrons_per_atom": 9.3, "centre_eV": -2.5, "lower_mark_eV": -4.5, "upper_mark_eV": -0.6}, "Ga 4s": {"electrons_per_atom": 1.1, "centre_eV": -7.31, "lower_mark_eV": -8.9, "upper_mark_eV": -2.5}, "Ga 4p": {"electrons_per_atom": 2.0, "centre_eV": -4.02, "lower_mark_eV": -6.5, "upper_mark_eV": -1.1}}, "states_at_the_fermi_level_per_eV_per_atom": 0.78, "mean_states_per_eV_per_atom_in_ranges_from_the_fermi_level": {"−1.5 to 0 eV": 1.87, "−0.3 to 0 eV": 0.99, "0 to 0.3 eV": 0.68, "0 to 1.5 eV": 0.38}, "shares_at_the_fermi_level_percent": {"Pd 4d": 88, "Ga 4p": 2, "Ga 4s": 1, "the rest": 9}, "states_at_the_fermi_level_per_eV_per_atom_of_its_element": {"Pd 4d": 0.77, "Ga 4s": 0.099, "Ga 4p": 0.15}}, "structure": {"cell": {"a": 9.546, "c": 2.942}, "sites": [["Pd", "8h", 0.3423, 0.3423, 0], ["Pd", "8i", 0.3343, 0, 0], ["Ga", "2a", 0, 0, 0]], "relaxed_in": "r²SCAN", "starting_structure": "a calculated one from the Alexandria database"}, "ground_state": {"method": "r²SCAN", "program": "our DFT code", "energy_above_hull_meV_per_atom": 45, "magnetic_order": "none"}, "notes_on_the_results": {"notes": ["Within 1.5 eV of the Fermi level the density of states, per eV and atom and averaged over about 0.1 eV, is highest (2.59) at −0.90 eV. Within 1.5 eV of the Fermi level it is lowest (0.26) at +0.65 eV.", "The remaining notes are on the crystal's structure and ground state.", "Started from a learned potential's guess instead, DFT relaxes the crystal into another form, with space group I4/mmm and 14.77 Å³ per atom, which is 33 meV per atom lower.", "Another structure of this formula, one from OQMD in space group I4/mmm too, with much the same sites, lies 33 meV per atom below the crystal."]}, "run_times": {"this_property": ["Our DFT code, r²SCAN single point with density of states (9 atoms, 13×13×13 k-mesh, 23×23×23 k-mesh for the density of states): 68 s on 16 vCPUs (AMD EPYC)."]}}